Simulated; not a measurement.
{"formula": "Ba3Sn4Bi4", "space_group": "Immm", "property": "orbital make-up of the electronic states", "method": {"name": "r²SCAN+rVV10, with Löwdin's projections of the states", "program": "our DFT code", "known_error": "In our tests on 61 crystals, our DFT code and VASP agreed within 0.05 eV on a centre and 1 point on a share nine times in ten, but another choice of orbitals often changes a share by 10 to 60% of itself, and typically moves a centre by 0.1 eV, or by 0.3 for an early metal's d and 0.7 for a metal's p."}, "notes": ["Our DFT code projects the states on free atoms' orbitals, made orthogonal by Löwdin's method, and our own script averages over energy, so counts and shares are approximate.", "A shell's centre is the mean energy of the middle 80% of its filled states, over all its element's atoms, and its marks are the means around their 10% and 90% points. Its count includes its share of the bonds, so a formally empty shell has one too.", "Energies are from the Fermi level, and states are counted down to −17 eV. A shell may have gaps between its marks, so its centre is a mean and needn't be a level. Weight in a distant band can pull a mark far out, and the centre too.", "Densities of states are of both spins, and are converged to about 5%, except beside narrow peaks and in dips. Those at the Fermi level are averaged over about 0.1 eV, so beside a steep edge they take in its tail.", "The rest of the states lies in shells that aren't named, such as most elements' outer s, or in no orbital, as between the atoms. Most metals' empty p shells aren't projected on, so their neighbours' counts and shares take in part of that weight.", "The empty d shell of Ba is projected on for the shares, and not for the counts.", "The d shell of Ba is wide enough to take in part of the neighbours' states, so its weight at the Fermi level can be too high.", "These states are calculated without spin–orbit coupling, which would split Ba 5p, Bi 6p and Sn 5p."], "values": {"filled_shells": {"Ba 5p": {"electrons_per_atom": 6.0, "centre_eV": -14.53, "lower_mark_eV": -14.7, "upper_mark_eV": -14.0}, "Sn 5s": {"electrons_per_atom": 1.7, "centre_eV": -6.92, "lower_mark_eV": -10.2, "upper_mark_eV": -2.4}, "Sn 5p": {"electrons_per_atom": 2.8, "centre_eV": -2.75, "lower_mark_eV": null, "upper_mark_eV": -0.7}, "Bi 6s": {"electrons_per_atom": 1.8, "centre_eV": -10.98, "lower_mark_eV": -11.9, "upper_mark_eV": -5.5}, "Bi 6p": {"electrons_per_atom": 3.7, "centre_eV": -2.64, "lower_mark_eV": -6.2, "upper_mark_eV": -0.8}}, "states_at_the_fermi_level_per_eV_per_atom": 0.37, "mean_states_per_eV_per_atom_in_ranges_from_the_fermi_level": {"−1.5 to 0 eV": 0.47, "−0.3 to 0 eV": 0.37, "0 to 0.3 eV": 0.33, "0 to 1.5 eV": 0.58}, "shares_at_the_fermi_level_percent": {"Sn 5p": 36, "Bi 6p": 33, "Ba 5d": 17, "Sn 5s": 5, "Bi 6s": 4, "the rest": 5}, "states_at_the_fermi_level_per_eV_per_atom_of_its_element": {"Ba 5d": 0.23, "Sn 5s": 0.046, "Sn 5p": 0.37, "Bi 6s": 0.043, "Bi 6p": 0.34}}, "structure": {"cell": {"a": 5.15, "b": 8.695, "c": 17.829}, "sites": [["Ba", "2a", 0, 0, 0], ["Ba", "4j", 0.5, 0, 0.364], ["Sn", "8l", 0, 0.3285, 0.3459], ["Bi", "4h", 0, 0.196, 0.5], ["Bi", "4i", 0, 0, 0.2063]], "relaxed_in": "r²SCAN+rVV10", "starting_structure": "a calculated one from the Alexandria database"}, "ground_state": {"method": "r²SCAN+rVV10", "program": "our DFT code", "energy_above_hull_meV_per_atom": 81, "magnetic_order": "none"}, "notes_on_the_results": {"notes": ["Part of Sn 5p lies far down, among the s bands, which pull its lower mark down to −8.5 eV, so that isn't given as a value.", "Within 1.5 eV of the Fermi level the density of states, per eV and atom and averaged over about 0.1 eV, is highest (0.74) at +1.25 eV. Within 1.5 eV of the Fermi level it is lowest (0.30) at +0.25 eV."]}, "run_times": {"this_property": ["Our DFT code, r²SCAN+rVV10 single point with density of states, 2 runs (11 atoms, 7×7×7 k-mesh, 13×13×13 k-mesh for the density of states): 90 s to 2.1 min each on 16 vCPUs (AMD EPYC).", "Of these, the runs added for the analysis of the shells (methods run: r²SCAN+rVV10) used 24 vCPU-minutes.", "Of these, the runs added for the analysis of the Fermi level (methods run: r²SCAN+rVV10) used 33 vCPU-minutes.", "A calculation may also rest on runs that weren't added for it."]}}